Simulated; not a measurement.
{"series": "Capture at the (+1/0) level of Mg_Al in α-Al₂O₃, alone and with a neighbouring defect", "what_changes": "the neighbour", "about": "These values are gathered from the members' own records, and the series may have further members that aren't given here. A pair of members is compared in the methods that have both. The methods disagree on it if two put it in opposite orders, each by more than any stated margin, and it's otherwise too close to tell if one is within that margin. Signs are counted likewise. A percentage is null where the mean size is within the margin. Agreement between methods doesn't show that they're right.", "quantities": [{"quantity": "the level above the valence band, in eV", "methods_and_checks": ["DFT, in supercells of 120 to 224 sites, with the screened hybrid HSE06, r²SCAN with 1/ε∞ of exact exchange (DD-r²SCAN), the middle-range hybrid HISS and plain r²SCAN. Each has its own band edges and its own curves, along the line between the two charges' minima. A small v is a vacancy. HSE06's levels passed their lab check, missing 55 measured ones, mostly in Si, Ge and GaN, by 0.13 eV on average (10% of the gap), while HISS's and r²SCAN's failed it. HSE06's differences within a host missed by 0.14 eV, nearly their own mean size, its only three in oxides were about 0.4 eV too shallow, and no gate oxide or silicon nitride was checked."], "members": [{"member": "Mg_Al", "note": "Its own record has further notes.", "HSE06": 0.29, "DD-r²SCAN": 1.3, "HISS": 0.75}, {"member": "Mg_Al–v_Al", "note": "Its own record has further notes. The search for starts, in HSE06 or r²SCAN, met a state well under its own lowest Mg_Al–v_Al(+1), at this charge or another, in which the host had rearranged further or another defect had formed. That state wasn't taken as a start. The search for starts, in HSE06 or r²SCAN, met a state well under its own lowest Mg_Al–v_Al(0), at this charge or another, in which the host had rearranged further or another defect had formed. That state wasn't taken as a start.", "HSE06": 1.1, "DD-r²SCAN": 2.15, "HISS": 1.6, "r²SCAN": 0.46}, {"member": "Mg_Al–v_O", "HSE06": 3.92, "DD-r²SCAN": 4.98, "HISS": 4.63, "r²SCAN": 3.07}, {"member": "Mg_Al–H_i", "note": "+1 is never the stable charge. Its own record has further notes.", "HSE06": 0.31, "DD-r²SCAN": 1.31, "HISS": 0.76}, {"member": "C_Al–Mg_Al", "note": "Its own record has further notes.", "HSE06": 0.97, "DD-r²SCAN": 2.06, "HISS": 1.5, "r²SCAN": 0.34}, {"member": "Mg_Al–N_O", "note": "Its own record has further notes.", "HSE06": 1.62, "DD-r²SCAN": 2.4, "HISS": 2.13, "r²SCAN": 0.57}, {"member": "F_O–Mg_Al", "HSE06": 0.31, "DD-r²SCAN": 1.33, "HISS": 0.78}, {"member": "Mg_Al–Mg_Al", "note": "Its own record has further notes.", "HSE06": 0.19, "DD-r²SCAN": 1.15, "HISS": 0.61}, {"member": "Mg_Al–Si_Al", "note": "Its own record has further notes. It's outside the gap in r²SCAN.", "HSE06": 0.42, "DD-r²SCAN": 1.46, "r²SCAN": -0.09}, {"member": "Cl_O–Mg_Al", "note": "+1 is never the stable charge. It's outside the gap in r²SCAN.", "HSE06": 0.52, "DD-r²SCAN": 1.54, "HISS": 0.99, "r²SCAN": -0.08}, {"member": "Ca_Al–Mg_Al", "note": "Its own record has further notes. The search for starts, in HSE06 or r²SCAN, met a state well under its own lowest Ca_Al–Mg_Al(+1), at this charge or another, in which the host had rearranged further or another defect had formed. That state wasn't taken as a start.", "HSE06": 0.63, "r²SCAN": 0.06}, {"member": "Mg_Al–Cu_i", "note": "Its own record has further notes.", "HSE06": 3.31, "DD-r²SCAN": 4.62, "HISS": 3.89, "r²SCAN": 2.59}, {"member": "Mg_Al–Zn_Al", "note": "Its own record has further notes.", "HSE06": 0.38, "DD-r²SCAN": 1.35, "HISS": 0.82}, {"member": "Ga_Al–Mg_Al", "note": "Its own record has further notes. It's outside the gap in r²SCAN.", "HSE06": 0.35, "DD-r²SCAN": 1.33, "HISS": 0.78, "r²SCAN": -0.12}, {"member": "Ge_Al–Mg_Al", "HSE06": 0.21, "DD-r²SCAN": 1.22, "HISS": 0.68}, {"member": "Mg_Al–Y_Al", "note": "It's outside the gap in r²SCAN.", "HSE06": 0.41, "DD-r²SCAN": 1.47, "HISS": 0.93}, {"member": "Mg_Al–Zr_Al", "DD-r²SCAN": 1.37, "HISS": 0.82}, {"member": "La_Al–Mg_Al", "note": "Its own record has further notes. The search for starts, in HSE06 or r²SCAN, met a state well under its own lowest La_Al–Mg_Al(+1), at this charge or another, in which the host had rearranged further or another defect had formed. That state wasn't taken as a start.", "HSE06": 0.67, "DD-r²SCAN": 1.66, "HISS": 1.12}, {"member": "Hf_Al–Mg_Al", "note": "Its own record has further notes.", "HSE06": 0.38, "DD-r²SCAN": 1.37, "HISS": 0.83}]}, {"quantity": "the mean of the two charges' relaxation energies, in eV", "methods_and_checks": ["DFT, in supercells of 120 to 224 sites, with the screened hybrid HSE06, r²SCAN with 1/ε∞ of exact exchange (DD-r²SCAN), the middle-range hybrid HISS and plain r²SCAN. Each has its own band edges and its own curves, along the line between the two charges' minima. A small v is a vacancy. These missed their lab check: 20 in HSE06, mostly in GaN, were too large by 0.17 eV on average (53% of their mean), as an offset and not a factor, though changes within a host were good to 28%."], "members": [{"member": "Mg_Al", "note": "Its own record has further notes. HSE06's, DD-r²SCAN's and HISS's rest on an extended curve.", "HSE06": 1.37, "DD-r²SCAN": 1.74, "HISS": 1.72}, {"member": "Mg_Al–v_Al", "note": "Its own record has further notes. r²SCAN's rests on an extended curve.", "DD-r²SCAN": 1.62, "HISS": 1.61, "r²SCAN": 0.8}, {"member": "Mg_Al–v_O", "HSE06": 1.57, "DD-r²SCAN": 1.65, "HISS": 1.67, "r²SCAN": 1.55}, {"member": "Mg_Al–H_i", "note": "+1 is never the stable charge. Its own record has further notes. HSE06's, DD-r²SCAN's and HISS's rest on an extended curve.", "HSE06": 1.45, "HISS": 1.72}, {"member": "C_Al–Mg_Al", "note": "Its own record has further notes. HSE06's, HISS's and r²SCAN's rest on an extended curve.", "HSE06": 1.4, "DD-r²SCAN": 1.66, "HISS": 1.66, "r²SCAN": 1.02}, {"member": "Mg_Al–N_O", "note": "Its own record has further notes. HSE06's, DD-r²SCAN's, HISS's and r²SCAN's rest on an extended curve.", "HSE06": 4.33, "DD-r²SCAN": 4.77, "HISS": 4.94}, {"member": "F_O–Mg_Al", "note": "HSE06's, DD-r²SCAN's and HISS's rest on an extended curve.", "HSE06": 1.31, "DD-r²SCAN": 1.63, "HISS": 1.61}, {"member": "Mg_Al–Mg_Al", "note": "Its own record has further notes. HSE06's, DD-r²SCAN's and HISS's rest on an extended curve.", "HSE06": 1.19, "DD-r²SCAN": 1.6, "HISS": 1.57}, {"member": "Mg_Al–Si_Al", "note": "Its own record has further notes. HSE06's, DD-r²SCAN's, HISS's and r²SCAN's rest on an extended curve.", "HSE06": 1.37, "DD-r²SCAN": 1.65, "HISS": 1.64, "r²SCAN": 0.47}, {"member": "Cl_O–Mg_Al", "note": "+1 is never the stable charge. HSE06's, DD-r²SCAN's, HISS's and r²SCAN's rest on an extended curve.", "HSE06": 1.51, "DD-r²SCAN": 1.73, "HISS": 1.72}, {"member": "Ca_Al–Mg_Al", "note": "Its own record has further notes. HSE06's and r²SCAN's rest on an extended curve.", "HSE06": 1.41, "DD-r²SCAN": 1.67, "HISS": 1.65, "r²SCAN": 0.87}, {"member": "Mg_Al–Cu_i", "note": "Its own record has further notes.", "HSE06": 1.47, "DD-r²SCAN": 1.55, "HISS": 1.56, "r²SCAN": 1.35}, {"member": "Mg_Al–Zn_Al", "note": "Its own record has further notes. HSE06's rests on an extended curve.", "HSE06": 1.01, "DD-r²SCAN": 1.33, "HISS": 1.29}, {"member": "Ga_Al–Mg_Al", "note": "Its own record has further notes. HSE06's, DD-r²SCAN's and HISS's rest on an extended curve.", "HSE06": 1.28, "DD-r²SCAN": 1.62, "HISS": 1.61, "r²SCAN": 0.44}, {"member": "Ge_Al–Mg_Al", "note": "HSE06's, DD-r²SCAN's and HISS's rest on an extended curve.", "HSE06": 1.3, "DD-r²SCAN": 1.66, "HISS": 1.63}, {"member": "Mg_Al–Y_Al", "note": "HSE06's, DD-r²SCAN's, HISS's and r²SCAN's rest on an extended curve.", "HSE06": 1.49, "DD-r²SCAN": 1.77, "HISS": 1.76, "r²SCAN": 0.44}, {"member": "Mg_Al–Zr_Al", "note": "HSE06's, DD-r²SCAN's and HISS's rest on an extended curve.", "HSE06": 1.44, "DD-r²SCAN": 1.67, "HISS": 1.65}, {"member": "La_Al–Mg_Al", "note": "Its own record has further notes. HSE06's and r²SCAN's rest on an extended curve.", "HSE06": 1.32, "DD-r²SCAN": 1.66, "HISS": 1.63, "r²SCAN": 0.59}, {"member": "Hf_Al–Mg_Al", "note": "Its own record has further notes. HSE06's, DD-r²SCAN's and HISS's rest on an extended curve.", "HSE06": 1.43, "DD-r²SCAN": 1.66, "HISS": 1.65}]}, {"quantity": "the classical barrier to capturing an electron, in eV, where the level is in the gap and the curves give one under 2.5", "methods_and_checks": ["DFT, in supercells of 120 to 224 sites, with the screened hybrid HSE06, r²SCAN with 1/ε∞ of exact exchange (DD-r²SCAN), the middle-range hybrid HISS and plain r²SCAN. Each has its own band edges and its own curves, along the line between the two charges' minima. A small v is a vacancy. These missed their lab check: half of 16 in HSE06 were 0.12 to 2.3 eV where the measured activation energy is under 0.09, so a high one doesn't show that the real capture is slow."], "members": [{"member": "Mg_Al", "note": "Its own record has further notes. HSE06's is over 2.5."}, {"member": "Mg_Al–v_Al", "note": "Its own record has further notes. HSE06's is over 2.5."}, {"member": "Mg_Al–v_O", "note": "HSE06's, DD-r²SCAN's and r²SCAN's rest on an extended curve."}, {"member": "Mg_Al–H_i", "note": "+1 is never the stable charge. Its own record has further notes. HSE06's is over 2.5."}, {"member": "C_Al–Mg_Al", "note": "Its own record has further notes. HSE06's is over 2.5."}, {"member": "Mg_Al–N_O", "note": "Its own record has further notes. HSE06's is 0.0 to 0.2, by where the extension begins. r²SCAN's rests on an extended curve.", "r²SCAN": 0.08}, {"member": "F_O–Mg_Al", "note": "HSE06's is over 2.5."}, {"member": "Mg_Al–Mg_Al", "note": "Its own record has further notes. HSE06's is over 2.5."}, {"member": "Mg_Al–Si_Al", "note": "Its own record has further notes. HSE06's is over 2.5."}, {"member": "Cl_O–Mg_Al", "note": "+1 is never the stable charge. HSE06's is over 2.5."}, {"member": "Ca_Al–Mg_Al", "note": "Its own record has further notes. HSE06's is over 2.5."}, {"member": "Mg_Al–Cu_i", "note": "Its own record has further notes."}, {"member": "Mg_Al–Zn_Al", "note": "Its own record has further notes. HSE06's is over 2.5."}, {"member": "Ga_Al–Mg_Al", "note": "Its own record has further notes. HSE06's is over 2.5."}, {"member": "Ge_Al–Mg_Al", "note": "HSE06's is over 2.5."}, {"member": "Mg_Al–Y_Al", "note": "HSE06's is over 2.5."}, {"member": "Mg_Al–Zr_Al", "note": "HSE06's is over 2.5."}, {"member": "La_Al–Mg_Al", "note": "Its own record has further notes. HSE06's is over 2.5."}, {"member": "Hf_Al–Mg_Al", "note": "Its own record has further notes. HSE06's is over 2.5."}]}, {"quantity": "the classical barrier to capturing a hole, in eV, where the level is in the gap and the curves give one under 2.5", "methods_and_checks": ["DFT, in supercells of 120 to 224 sites, with the screened hybrid HSE06, r²SCAN with 1/ε∞ of exact exchange (DD-r²SCAN), the middle-range hybrid HISS and plain r²SCAN. Each has its own band edges and its own curves, along the line between the two charges' minima. A small v is a vacancy. These missed their lab check: half of 16 in HSE06 were 0.12 to 2.3 eV where the measured activation energy is under 0.09, so a high one doesn't show that the real capture is slow."], "members": [{"member": "Mg_Al", "note": "Its own record has further notes. HSE06's and DD-r²SCAN's rest on an extended curve.", "DD-r²SCAN": 0.02}, {"member": "Mg_Al–v_Al", "note": "Its own record has further notes. DD-r²SCAN's and r²SCAN's rest on an extended curve.", "HSE06": 0.0, "DD-r²SCAN": 0.07, "HISS": 0.0, "r²SCAN": 0.04}, {"member": "Mg_Al–v_O"}, {"member": "Mg_Al–H_i", "note": "+1 is never the stable charge. Its own record has further notes. HSE06's and DD-r²SCAN's rest on an extended curve.", "DD-r²SCAN": 0.02}, {"member": "C_Al–Mg_Al", "note": "Its own record has further notes. HSE06's, DD-r²SCAN's, HISS's and r²SCAN's rest on an extended curve.", "HSE06": 0.02, "DD-r²SCAN": 0.04, "HISS": 0.0, "r²SCAN": 0.08}, {"member": "Mg_Al–N_O", "note": "Its own record has further notes. HSE06's, DD-r²SCAN's and r²SCAN's rest on an extended curve."}, {"member": "F_O–Mg_Al", "note": "HSE06's, DD-r²SCAN's and HISS's rest on an extended curve.", "DD-r²SCAN": 0.01}, {"member": "Mg_Al–Mg_Al", "note": "Its own record has further notes. HSE06's and DD-r²SCAN's rest on an extended curve.", "DD-r²SCAN": 0.02}, {"member": "Mg_Al–Si_Al", "note": "Its own record has further notes. HSE06's, DD-r²SCAN's and HISS's rest on an extended curve.", "DD-r²SCAN": 0.0, "HISS": 0.07}, {"member": "Cl_O–Mg_Al", "note": "+1 is never the stable charge. HSE06's, DD-r²SCAN's and HISS's rest on an extended curve.", "DD-r²SCAN": 0.0, "HISS": 0.07}, {"member": "Ca_Al–Mg_Al", "note": "Its own record has further notes. HSE06's, DD-r²SCAN's, HISS's and r²SCAN's rest on an extended curve.", "HSE06": 0.07, "DD-r²SCAN": 0.0, "HISS": 0.05}, {"member": "Mg_Al–Cu_i", "note": "Its own record has further notes. HSE06's, DD-r²SCAN's, HISS's and r²SCAN's rest on an extended curve."}, {"member": "Mg_Al–Zn_Al", "note": "Its own record has further notes. HSE06's, DD-r²SCAN's and HISS's rest on an extended curve.", "DD-r²SCAN": 0.0, "HISS": 0.04}, {"member": "Ga_Al–Mg_Al", "note": "Its own record has further notes. HSE06's, DD-r²SCAN's and HISS's rest on an extended curve.", "DD-r²SCAN": 0.01}, {"member": "Ge_Al–Mg_Al", "note": "HSE06's and DD-r²SCAN's rest on an extended curve.", "DD-r²SCAN": 0.02}, {"member": "Mg_Al–Y_Al", "note": "HSE06's, DD-r²SCAN's and HISS's rest on an extended curve.", "DD-r²SCAN": 0.01, "HISS": 0.09}, {"member": "Mg_Al–Zr_Al", "note": "HSE06's, DD-r²SCAN's and HISS's rest on an extended curve.", "DD-r²SCAN": 0.01}, {"member": "La_Al–Mg_Al", "note": "Its own record has further notes. HSE06's, DD-r²SCAN's and HISS's rest on an extended curve.", "HSE06": 0.05, "DD-r²SCAN": 0.0, "HISS": 0.03, "r²SCAN": 0.09}, {"member": "Hf_Al–Mg_Al", "note": "Its own record has further notes. HSE06's, DD-r²SCAN's and HISS's rest on an extended curve.", "DD-r²SCAN": 0.01, "HISS": 0.09}]}]}